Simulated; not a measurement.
{"formula": "K2ZrO3", "space_group": "Pnma", "property": "Bader charges", "method": {"name": "r²SCAN, with Bader's analysis of the density", "program": "our DFT code", "known_error": "In our tests on over 100 crystals, our DFT code's and VASP's mean charges of an element differed by 0.01 e in the median, and by about 0.3 e at most, in perchlorates, where our DFT code's match a calculation with all the electrons."}, "notes": ["Sites are numbered by element in the order of the structure's list, and are given only where an element's atoms differ by 0.05 e or more.", "A Bader charge is not an oxidation state: in a salt it's usually smaller, and in an alloy it also counts how the atoms share the space.", "Our own script averages the atoms' charges, and gives any maximum of the density on a bond between two like atoms of a non-metal or metalloid to those atoms.", "The remaining notes are on the crystal's structure and ground state.", "The gap in r²SCAN is typically 20 to 30% too narrow, by our tests."], "structure": {"cell": {"a": 5.882, "b": 10.449, "c": 6.955}, "sites": [["K", "8d", 0.2337, 0.0857, 0.1135], ["Zr", "4c", 0.2774, 0.25, 0.6585], ["O", "4c", 0.3419, 0.25, 0.3899], ["O", "8d", 0.0149, 0.1214, 0.7293]], "relaxed_in": "r²SCAN", "starting_structure": "a measured one from the Crystallography Open Database"}, "values": {"mean_charges_e": {"K": 0.84, "Zr": 2.48, "O": -1.38}, "charges_of_unlike_sites_e": {"O1": -1.35, "O2": -1.4}, "mean_basin_volumes_Å3": {"K": 20.0, "Zr": 11.8, "O": 18.4}}, "ground_state": {"method": "r²SCAN", "program": "our DFT code", "energy_above_hull_meV_per_atom": 0, "magnetic_order": "none"}, "run_times": {"this_property": ["Our DFT code, r²SCAN single point with Bader charges (24 atoms, 90 k-points): 11 s on 16 vCPUs (AMD EPYC)."]}}